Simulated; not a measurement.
{"formula": "C24H22Cl2CoN6O2", "space_group": "P-1", "property": "Bader charges", "method": {"name": "r²SCAN+rVV10, with Bader's analysis of the density", "program": "our DFT code", "known_error": "In our tests on over 100 crystals, our DFT code's and VASP's mean charges of an element differed by 0.01 e in the median, and by about 0.3 e at most, in perchlorates, where our DFT code's match a calculation with all the electrons."}, "notes": ["Sites are numbered by element in the order of the structure's list, and are given only where an element's atoms differ by 0.05 e or more.", "A Bader charge is not an oxidation state: in a salt it's usually smaller, and in an alloy it also counts how the atoms share the space.", "Our own script averages the atoms' charges, and gives any maximum of the density on a bond between two like atoms of a non-metal or metalloid to those atoms.", "The remaining notes are on the crystal's structure and ground state.", "Without a U, the gap in r²SCAN+rVV10 of a compound with moments on an open d shell can be several times too narrow.", "r²SCAN+rVV10 can choose the wrong magnetic order, or give one to a crystal that really has none."], "caution": "The crystal's structure or ground state is in some doubt; see the notes after the results.", "structure": {"cell": {"a": 7.754, "b": 8.623, "c": 8.824, "alpha": 85.66, "beta": 80.07, "gamma": 82.42}, "sites": [["Co", "1a", 0, 0, 0], ["C", "2i", 0.0994, 0.1198, 0.6542], ["C", "2i", 0.1308, 0.6747, 0.8582], ["C", "2i", 0.1983, 0.1873, 0.5261], ["C", "2i", 0.2036, 0.6919, 0.0963], ["C", "2i", 0.2007, 0.5181, 0.8539], ["C", "2i", 0.2732, 0.535, 0.1043], ["C", "2i", 0.2724, 0.446, 0.9789], ["C", "2i", 0.3369, 0.0746, 0.7805], ["C", "2i", 0.3474, 0.4807, 0.2478], ["C", "2i", 0.3751, 0.1992, 0.5265], ["C", "2i", 0.4449, 0.1385, 0.657], ["C", "2i", 0.4939, 0.2707, 0.3944], ["O", "2i", 0.3518, 0.5747, 0.345], ["N", "2i", 0.1318, 0.7616, 0.9779], ["N", "2i", 0.1643, 0.0667, 0.7825], ["N", "2i", 0.4127, 0.3283, 0.2624], ["H", "2i", 0.0373, 0.8946, 0.3455], ["H", "2i", 0.0708, 0.7347, 0.7643], ["H", "2i", 0.1375, 0.2273, 0.4263], ["H", "2i", 0.1999, 0.4538, 0.7531], ["H", "2i", 0.2091, 0.7638, 0.1897], ["H", "2i", 0.326, 0.3234, 0.9768], ["H", "2i", 0.3887, 0.0284, 0.8834], ["H", "2i", 0.3803, 0.2491, 0.1957], ["H", "2i", 0.3941, 0.8168, 0.6425], ["H", "2i", 0.4175, 0.859, 0.3361], ["H", "2i", 0.4539, 0.6323, 0.5633], ["Cl", "2i", 0.2183, 0.0618, 0.1462]], "relaxed_in": "r²SCAN+rVV10", "starting_structure": "a measured one from the Crystallography Open Database"}, "values": {"mean_charges_e": {"Co": 1.3, "C": 0.32, "O": -1.23, "N": -1.32, "H": 0.13, "Cl": -0.72}, "charges_of_unlike_sites_e": {"C1": 0.51, "C2": 0.53, "C3": -0.03, "C4": 0.55, "C5": -0.01, "C6": -0.03, "C7": -0.03, "C8": 0.49, "C9": 1.54, "C10": -0.03, "C11": -0.02, "C12": 0.38, "H1": 0.09, "H2": 0.09, "H3": 0.08, "H4": 0.08, "H5": 0.12, "H6": 0.09, "H7": 0.11, "H8": 0.46, "H9": 0.05, "H10": 0.1, "H11": 0.13}, "mean_basin_volumes_Å3": {"Co": 10.0, "C": 9.8, "O": 18.5, "N": 13.3, "H": 5.7, "Cl": 29.0}}, "ground_state": {"method": "r²SCAN+rVV10", "program": "our DFT code", "energy_above_hull_meV_per_atom": 202, "magnetic_order": "ferromagnetic", "kind_of_order_is_decided_in_this_method": false}, "notes_on_the_results": {"notes": ["The basins leave out 5% of the cell, where the density is under 0.001 electrons per bohr³.", "The remaining notes are on the crystal's structure and ground state.", "Its volume ends 6% smaller than in the measured structure from which it began. The calculation leaves out thermal and zero-point expansion.", "The magnetic order is undecided, since the lowest states are too close to rank with confidence. The spins lie 7.8 Å or more apart and hardly couple, so they would be paramagnetic at all but the lowest temperatures."]}, "run_times": {"this_property": ["Our DFT code, r²SCAN+rVV10 single point with Bader charges (57 atoms, 90 k-points, spin-polarised): 5.2 min on 32 vCPUs (AMD EPYC)."]}}